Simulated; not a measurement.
{"formula": "C10H9CdNO8", "space_group": "P-1", "property": "orbital make-up of the electronic states", "method": {"name": "r²SCAN+rVV10, with Löwdin's projections of the states", "program": "our DFT code", "known_error": "In our tests on 61 crystals, our DFT code and VASP agreed within 0.05 eV on a centre and 1 point on a share nine times in ten, but another choice of orbitals often changes a share by 10 to 60% of itself, and typically moves a centre by 0.1 eV, or by 0.3 for an early metal's d and 0.7 for a metal's p."}, "notes": ["Our DFT code projects the states on free atoms' orbitals, made orthogonal by Löwdin's method, and our own script averages over energy, so counts and shares are approximate.", "A shell's centre is the mean energy of the middle 80% of its filled states, over all its element's atoms, and its marks are the means around their 10% and 90% points. Its count includes its share of the bonds, so a formally empty shell has one too.", "In our tests against measurement (in arXiv:1505.05245 and arXiv:2007.11150), r²SCAN put the d states of Zn and Cd 1.6 to 3.2 eV too high.", "Energies are from the valence-band top, and states are counted down to −12 eV, or −17 for Cd 4d. A shell may have gaps between its marks, so its centre is a mean and needn't be a level. Weight in a distant band can pull a mark far out, and the centre too.", "The shares of the highest filled and the lowest empty state are means over any states that are degenerate with them. Those within 0.3 eV can differ, since a flatter band nearby can outweigh that state.", "The rest of the states lies in shells that aren't named, such as most elements' outer s, or in no orbital, as between the atoms. Most metals' empty p shells aren't projected on, so their neighbours' counts and shares take in part of that weight.", "The remaining notes are on the crystal's structure and ground state.", "The gap in r²SCAN+rVV10 is typically 20 to 30% too narrow, by our tests."], "caution": "Some of these results are doubtful; see the notes after them.", "structure": {"cell": {"a": 4.876, "b": 10.729, "c": 11.918, "alpha": 114.87, "beta": 91.25, "gamma": 94.7}, "sites": [["N", "2i", 0.0567, 0.3249, 0.1689], ["H", "2i", 0.0404, 0.434, 0.0613], ["H", "2i", -0.0198, 0.7441, 0.5303], ["H", "2i", -0.0377, 0.9437, 0.3633], ["H", "2i", 0.0629, 0.2178, 0.2776], ["H", "2i", 0.2041, 0.9229, 0.4381], ["H", "2i", 0.2489, 0.7059, 0.4274], ["H", "2i", 0.2883, 0.1544, 0.1134], ["H", "2i", 0.3964, 0.2796, 0.0586], ["H", "2i", 0.4176, 0.4339, 0.6103], ["Cd", "2i", 0.4382, 0.8751, 0.2179], ["C", "2i", 0.0461, 0.1433, 0.9535], ["C", "2i", 0.0173, 0.6957, 0.7313], ["C", "2i", 0.0292, 0.5725, 0.8555], ["C", "2i", 0.185, 0.6062, 0.6484], ["C", "2i", 0.2176, 0.2244, 0.0764], ["C", "2i", 0.204, 0.4842, 0.7771], ["C", "2i", 0.1996, 0.7285, 0.5225], ["C", "2i", 0.2817, 0.5013, 0.6732], ["C", "2i", 0.313, 0.3735, 0.8076], ["C", "2i", 0.37, 0.86, 0.6099], ["O", "2i", 0.1116, 0.8856, 0.3551], ["O", "2i", 0.1669, 0.0646, 0.8635], ["O", "2i", 0.2058, 0.838, 0.0455], ["O", "2i", 0.2444, 0.3646, 0.9037], ["O", "2i", 0.2597, 0.6118, 0.5427], ["O", "2i", 0.32, 0.9673, 0.5954], ["O", "2i", 0.4731, 0.2979, 0.7311], ["O", "2i", 0.4592, 0.1396, 0.3112]], "relaxed_in": "r²SCAN+rVV10", "starting_structure": "a measured one from the Crystallography Open Database"}, "values": {"filled_shells": {"N 2p": {"electrons_per_atom": 2.9, "centre_eV": -6.21, "lower_mark_eV": -10.3, "upper_mark_eV": -2.6}, "H 1s": {"electrons_per_atom": 0.6, "centre_eV": -5.84, "lower_mark_eV": -8.8, "upper_mark_eV": -3.1}, "Cd 4d": {"electrons_per_atom": 10.0, "centre_eV": -5.79, "lower_mark_eV": -6.8, "upper_mark_eV": -4.0}, "C 2p": {"electrons_per_atom": 2.4, "centre_eV": -5.4, "lower_mark_eV": -9.6, "upper_mark_eV": -1.4}, "O 2p": {"electrons_per_atom": 4.7, "centre_eV": -2.97, "lower_mark_eV": -7.1, "upper_mark_eV": -0.3}}, "shares_within_0.3_eV_of_the_valence_band_top_percent": {"O 2p": 78, "C 2p": 16, "Cd 4d": 2, "N 2p": 1, "H 1s": 1, "the rest": 3}, "shares_within_0.3_eV_of_the_conduction_band_bottom_percent": {"C 2p": 72, "N 2p": 18, "O 2p": 5, "H 1s": 1, "the rest": 4}, "shares_of_the_highest_filled_state_percent": {"O 2p": 65, "C 2p": 28, "Cd 4d": 3, "N 2p": 1, "H 1s": 1, "the rest": 3}, "shares_of_the_lowest_empty_state_percent": {"C 2p": 71, "N 2p": 18, "O 2p": 5, "H 1s": 1, "the rest": 5}}, "ground_state": {"method": "r²SCAN+rVV10", "program": "our DFT code", "energy_above_hull_meV_per_atom": 205, "magnetic_order": "none"}, "notes_on_the_results": {"notes": ["What a shell has below the lowest energy that is counted, as in the 2s bands of N, O and F, is left out, so its count can be short. That limit may run through a band here, so the marks and centres of N 2p may depend on it.", "The remaining notes are on the crystal's structure and ground state.", "Its volume ends 5% smaller than in the measured structure from which it began. The calculation leaves out thermal and zero-point expansion."]}, "run_times": {"this_property": ["Our DFT code, r²SCAN+rVV10 single point with density of states (58 atoms, 45 k-points, 432-point k-mesh for the density of states): 3.0 min on 16 vCPUs (AMD EPYC)."]}}